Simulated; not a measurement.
{"formula": "Sr2Au3", "space_group": "Immm", "property": "Bader charges", "method": {"name": "r²SCAN, with Bader's analysis of the density", "program": "our DFT code", "known_error": "In our tests on over 100 crystals, our DFT code's and VASP's mean charges of an element differed by 0.01 e in the median, and by about 0.3 e at most, in perchlorates, where our DFT code's match a calculation with all the electrons."}, "notes": ["Sites are numbered by element in the order of the structure's list, and are given only where an element's atoms differ by 0.05 e or more.", "A Bader charge is not an oxidation state: in a salt it's usually smaller, and in an alloy it also counts how the atoms share the space.", "Our own script averages the atoms' charges, and gives any maximum of the density on a bond between two like atoms of a non-metal or metalloid to those atoms.", "Electrons between the atoms, as in an electride, count as an atom's unless the density has a maximum there.", "The values leave out spin–orbit coupling."], "structure": {"cell": {"a": 4.393, "b": 6.801, "c": 8.749}, "sites": [["Sr", "4i", 0, 0, 0.2832], ["Au", "2b", 0, 0.5, 0.5], ["Au", "4g", 0, 0.2899, 0]], "relaxed_in": "r²SCAN", "starting_structure": "a calculated one from the Open Quantum Materials Database"}, "values": {"mean_charges_e": {"Sr": 1.4, "Au": -0.93}, "charges_of_unlike_sites_e": {"Au1": -0.83, "Au2": -0.99}, "mean_basin_volumes_Å3": {"Sr": 19.3, "Au": 30.7}}, "ground_state": {"method": "r²SCAN", "program": "our DFT code", "energy_above_hull_meV_per_atom": 35, "magnetic_order": "none"}, "notes_on_the_results": {"notes": ["The remaining notes are on the crystal's structure and ground state.", "Another structure of this formula, one from Alexandria in space group Cmcm, lies 24 meV per atom below the crystal."]}, "run_times": {"this_property": ["Our DFT code, r²SCAN single point with Bader charges (5 atoms, 720 k-points): 14 s on 4 vCPUs (AMD EPYC)."]}}